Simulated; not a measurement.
{"formula": "Ba2Cu2F7", "space_group": "P-1", "property": "effective masses", "method": {"name": "r²SCAN without spin–orbit coupling or phonons, as the bare bands' conductivity masses, averaged over each edge's carriers at 300 K", "program": "The DFT code and BoltzTraP2 26.3.1"}, "notes": ["A carrier's mass is the harmonic mean over directions.", "The distance to the next band is the least at one k-point, among the states within 0.1 eV of the edge.", "A density-of-states mass is that of one band with both spins which would hold as many carriers.", "The moments are held in their order, which a real crystal may have lost at 300 K. Another order, even of nearly the same energy, can halve or double a heavy mass.", "Values are capped at 50 mₑ. A heavier mass is only rough, and the interpolation's noise can make it far too light.", "Coordinates of k are in the reciprocal axes of the conventional cell.", "The remaining notes are on the crystal's structure and ground state.", "r²SCAN can choose the wrong magnetic order, or give one to a crystal that really has none."], "caution": "Some of these results are doubtful; see the notes after them.", "structure": {"cell": {"a": 4.972, "b": 6.151, "c": 6.78, "alpha": 66.16, "beta": 82.35, "gamma": 82.39}, "sites": [["Ba", "2i", 0.2486, 0.6157, 0.2322], ["Cu", "2i", 0.2353, 0.9962, 0.6401], ["F", "1a", 0, 0, 0], ["F", "2i", 0.0558, 0.7784, 0.5571], ["F", "2i", 0.3257, 0.297, 0.6411], ["F", "2i", 0.4785, 0.7509, 0.8307]], "relaxed_in": "r²SCAN", "starting_structure": "a calculated one from the Alexandria database"}, "values": {"electron_mass_mₑ": 33, "electron_masses_by_direction_mₑ": {"at 16° from [1−11]": 18, "at 7° from [111]": 30, "at 23° from [10−1]": "over 50"}, "electron_density_of_states_mass_mₑ": 14, "effective_density_of_conduction_states_at_300_K_per_cm3": 1.3e+21, "conduction_bottom_at": "zone-boundary point k = (0, 0.5, 0.5)", "distance_to_the_next_conduction_band_of_its_spin_eV": 1.81, "distance_to_the_conduction_bottom_of_the_other_spin_eV": 1.8, "hole_mass_mₑ": 15, "hole_masses_by_direction_mₑ": {"along b": 5.8, "at 20° from [1−11]": 37, "at 19° from [10−1]": "over 50"}, "hole_density_of_states_mass_mₑ": 11, "effective_density_of_valence_states_at_300_K_per_cm3": 8.7e+20, "valence_top_at": "zone-boundary point k = (0.5, 0.5, 0)", "distance_to_the_next_valence_band_of_its_spin_eV": 1.01, "distance_to_the_valence_top_of_the_other_spin_eV": 1.2}, "ground_state": {"method": "r²SCAN", "program": "dft", "energy_above_hull_meV_per_atom": 135, "magnetic_order": "ferromagnetic", "kind_of_order_is_decided_in_this_method": false}, "notes_on_the_results": {"notes": ["The conduction band comes within 0.02 eV of its bottom at a point near k = (0.22, 0.55, 0.27) too.", "Electrons, whose edge lies at the zone-boundary point k = (0, 0.5, 0.5): 17.8 mₑ at 16° from [1−11], 30.4 at 7° from [111] and 320 at 23° from [10−1], with a harmonic mean of 32.6. Their band comes within 0.02 eV of that edge at a point near k = (0.22, 0.55, 0.27), where the gap counts as direct. Their density-of-states mass, that of one band with both spins which would hold as many carriers as all their valleys do, is 13.7 mₑ. At the edge's own wavevector, the next band of its spin lies 3.06 eV higher. Among the states within 0.1 eV of the edge, that vertical distance falls to about 1.81 eV. The other spin's edge lies about 1.80 eV higher.", "The valence band comes within 0.02 eV of its top at a point near k = (0.22, 0.55, 0.27) too.", "Holes, whose edge lies at the zone-boundary point k = (0.5, 0.5, 0): 5.81 mₑ along b, 36.7 at 20° from [1−11] and 170 at 19° from [10−1], with a harmonic mean of 14.6. Their band comes within 0.02 eV of that edge at a point near k = (0.22, 0.55, 0.27), where the gap counts as direct. Their density-of-states mass, that of one band with both spins which would hold as many carriers as all their valleys do, is 10.6 mₑ. At the edge's own wavevector, the next band of its spin lies 1.40 eV lower. Among the states within 0.1 eV of the edge, that vertical distance falls to about 1.01 eV. The other spin's edge lies about 1.20 eV lower.", "The gap of these bands, 0.24 eV, is well under HSE06's, 0.72, but HSE06 can overstate the gaps of such compounds, so either may be the nearer.", "The remaining notes are on the crystal's structure and ground state.", "The magnetic order is undecided, since the lowest states are too close to rank with confidence.", "Without a U, the gap in r²SCAN of a compound with moments on an open d shell can be several times too narrow."], "on_the_method": {"known_error": "We have no test on magnets or on bands as narrow as its electrons' and holes', whose masses depend strongly on the functional, and whose real carriers often hop as small polarons."}}, "run_times": {"this_property": ["r²SCAN single point with band energies, 5 runs (11 atoms, 240 k-points, spin-polarised): from 17 s (bands at 1 k-point) to 36 s (bands at 320 k-points) on 16 vCPUs (AMD EPYC), summing to 2.4 min.", "BoltzTraP2, band interpolation and Boltzmann transport (11 atoms, 2 bands, 371 irreducible k-points): 4 s on 4 vCPUs (AMD EPYC).", "Together these used 39 vCPU-minutes."]}}